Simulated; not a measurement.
{"title": "First ligand exchange, on amorphous InGaZnO₄ with 6.9 OH per nm²: ZnEt₂ binds at O–H and loses Et as C₂H₆", "sort": "first ligand exchange", "process": "Steps of this sort occur in a precursor's half-cycle of atomic layer deposition. These molecules and this surface are one of many combinations that were calculated for comparison, and need not be a working process.", "equation": "O–H* + ZnEt₂ → O–ZnEt* + C₂H₆", "notation": "A star marks what is bound to the surface. Et is ethyl.", "surface": "amorphous InGaZnO₄ with 6.9 OH per nm²", "molecules": ["ZnEt₂, diethylzinc (DEZ)", "C₂H₆, ethane"], "series": [{"series": "on several surfaces: ZnEt₂ binds at X–H and loses Et as C₂H₆", "what_changes": "the surface", "here": "amorphous InGaZnO₄ with 6.9 OH per nm²"}], "method": {"slab": "The slab was cut from a glass that the learned potential PET-MAD-S 1.6 quenched from the melt, and that r²SCAN+rVV10 relaxed to zero stress. Its lower part is held, and carries three split water molecules. That potential placed the water, and annealed the slab, and r²SCAN+rVV10 then chose among several forms. This is one patch of 1.2 nm² of one glass, whose sites differ from each other and from other patches'. For this record DFT relaxed all but the 49 held atoms of the slab's 105 (Ga₁₂In₁₂Zn₁₂H₁₄O₅₅), in a periodic cell of 10.83 by 10.76 Å at 88° (1.16 nm²) that is 30 Å high.", "dft": "Plane-wave PAW DFT in our DFT code, with a cutoff of 540 eV (around which the plane waves fade out), the Γ point alone, Gaussian smearing of 0.01 eV and a dipole correction. Each gas is one molecule in a box, at the same cutoff. Structures were converged on r²SCAN+rVV10's own forces, to 0.03 eV/Å unless a doubt says otherwise, by our optimiser, in which a learned potential only chooses the next point. Each energy is then a single point with a search for lower electronic states, magnetic ones included. The values in HSE06-D3(BJ), rev-vdW-DF2, RPBE and ωB97M-V are such single points on r²SCAN+rVV10's structures, and not those methods' own minima or saddles. RPBE has no dispersion term, so can put a state that dispersion binds, as it does a large adsorbed molecule, far too high.", "search": "Paths were searched with the potential PET-MAD (PET-MAD-S 1.6, learned from r²SCAN without spin), with D3(BJ) added. From 32 choices of reacting atoms it relaxed 210 poses with the bonds half made, tried to climb from 32 of them to saddles, and drove the bonds from 20 other starts, and found 48 paths, repeats included. The choices were of these sorts: at an OH bonded to one Ga, with that group's own hydrogen; at an OH bonded to two Zn, with that group's own hydrogen; at an OH bonded to one Ga and one In, with that group's own hydrogen; at an OH bonded to one Ga, with the proton of a neighbour, an OH bonded to one Ga; at an OH bonded to two Zn, with the proton of a neighbour, an OH bonded to one In and one Zn; at an OH bonded to one Ga, with the proton of a neighbour, an OH bonded to two Zn; at an OH bonded to one Ga and one In, with the proton of a neighbour, an OH bonded to one Ga and one In; at an OH bonded to one Ga and one In, with that group's own hydrogen, from a start that also touches an OH bonded to two Zn; and 3 more. A second learned potential made 192 further searches for saddles and relaxed 200 poses of the adsorbed gas. The path that is given began as the second potential's proposal. 9 of the lowest paths were then tried in DFT. The record gives one that runs downhill from the gas if there is one, and otherwise the lowest, preferring those without side reactions. Each saddle has a negative curvature in DFT, and was followed down on both sides. A lower path, or another reaction altogether, may exist. Any barrier between the gas and the path's start wasn't searched for in DFT.", "zero_point_terms": "They are harmonic, from the vibrations of 18 atoms at and around the reacting bonds, with all the others held. Each is for r²SCAN+rVV10's own states, and needn't suit a method whose value is between others. None is given for a value whose free molecule isn't wholly among those atoms.", "warnings": "The optimiser's points go through the program's interface for dynamics, which can warn of a trajectory's energy whenever the search jumps to an unrelated structure. A real change of electronic state at a given structure shows against its single point, and is then listed as a doubt."}, "known_errors": ["This sort of step missed our check against measurements. Against 4 measured apparent activation energies, of silanes with silica's OH and of water with Al–CH₃, with zero-point terms added, r²SCAN+rVV10 was off by 0.27 eV on average (31% of their mean size), and too low in 2. On the same structures the error was 0.26 eV (30%) in HSE06-D3(BJ), 0.28 eV (33%) in rev-vdW-DF2, 0.48 eV (56%) in RPBE. Of 5 differences over 0.3 eV between those cases, r²SCAN+rVV10 had the right sign in 3, and was off by 0.45 eV (55%) on average. One reference was measured in supercritical CO₂, and one is our slope through two measured rates. No barrier of a metal precursor, or on a nitride, was checked. As a rough test of energies, one molecule's ligand exchanges in r²SCAN+rVV10 released this share of a whole cycle's measured heat, which includes the film's condensation: 72% for Al₂O₃.", "In 97 random steps of this kind, searched with one potential, a second search with twice the tries found a path more than 0.1 eV lower, or one with no barrier, in 16, where barriers averaged 0.9 eV. Three slower ones hadn't ended, and neither search can find a mechanism that wasn't among its routes.", "On our structures, mostly of non-metals, VASP's single points repeated 133 of r²SCAN+rVV10's barriers to 0.008 eV on average (1% of their mean size), and 159 reaction energies to 0.012 eV (1%). A finer k-mesh moved such values by under 0.01 eV on average (under 1%), and by 0.17 eV at most.", "Energies are electronic ones, extrapolated to no smearing, with no zero-point, thermal or entropy terms and no spin–orbit coupling. They hold for this slab and coverage, and the slab's size wasn't varied for this case."], "reacting_bonds": {"site_and_mechanism": "at an OH bonded to one Ga and one In, with that group's own hydrogen, from a start that also touches an O atom bonded to two Ga and one In (as the search began, since a pair that it drew together doesn't meet on the path)", "bonds_to_form": ["H105–C115", "Zn106–O76"], "bonds_to_break": ["O76–H105", "Zn106–C115"], "pairs_that_the_search_drew_together": ["Zn106–O54"]}, "outcome": "One saddle was found on the path.", "values": [{"quantity": "barrier", "definition": "The energy of the saddle less that of the path's start.", "eV": {"r²SCAN+rVV10": 0.55, "HSE06-D3(BJ)": 0.59, "rev-vdW-DF2": 0.53, "RPBE": 0.62, "ωB97M-V": 0.71}, "agreement": "The slab's 4 methods with dispersion span 0.18 eV, or 33% of r²SCAN+rVV10's value.", "zero_point_term_to_add_eV": {"r²SCAN+rVV10": -0.11}}, {"quantity": "saddle's energy from the gas", "definition": "The energy of the saddle less that of the reactants apart. It's negative where the saddle lies below the gas's level.", "eV": {"r²SCAN+rVV10": -0.76, "HSE06-D3(BJ)": -0.68, "rev-vdW-DF2": -0.41, "RPBE": 1.08, "ωB97M-V": -0.57}, "agreement": "The slab's 4 methods with dispersion agree on the sign, and span 0.35 eV, or 46% of r²SCAN+rVV10's value. RPBE, without dispersion, has the opposite sign to r²SCAN+rVV10."}, {"quantity": "reverse barrier", "definition": "The energy of the saddle less that of the path's end.", "eV": {"r²SCAN+rVV10": 1.12, "HSE06-D3(BJ)": 1.19, "rev-vdW-DF2": 1.22, "RPBE": 1.7, "ωB97M-V": 1.25}, "agreement": "The slab's 4 methods with dispersion span 0.13 eV, or 12% of r²SCAN+rVV10's value.", "zero_point_term_to_add_eV": {"r²SCAN+rVV10": -0.15}}, {"quantity": "largest rise", "definition": "Each method's own largest rise from one state to a later one, between the reactants and the products, among the states that it calculated. In r²SCAN+rVV10 it's from the path's start to the saddle.", "eV": {"r²SCAN+rVV10": 0.55, "HSE06-D3(BJ)": 0.59, "rev-vdW-DF2": 0.53, "RPBE": 1.08, "ωB97M-V": 0.71}, "agreement": "The slab's 4 methods with dispersion span 0.18 eV, or 33% of r²SCAN+rVV10's value.", "zero_point_term_to_add_eV": {"r²SCAN+rVV10": -0.11}}, {"quantity": "adsorption energy", "definition": "The energy of the path's start less that of the reactants apart. It's negative where the gas binds, before it reacts. Only places near the reacting sites were searched.", "eV": {"r²SCAN+rVV10": -1.31, "HSE06-D3(BJ)": -1.27, "rev-vdW-DF2": -0.93, "RPBE": 0.47, "ωB97M-V": -1.27}, "agreement": "The slab's 4 methods with dispersion agree on the sign, and span 0.38 eV, or 29% of r²SCAN+rVV10's value. RPBE, without dispersion, has the opposite sign to r²SCAN+rVV10."}, {"quantity": "reaction energy", "definition": "The energy of the products apart less that of the reactants apart. It's negative where the step releases energy. The surface after was relaxed from this path's end, and may not be in its lowest form.", "eV": {"r²SCAN+rVV10": -1.5, "HSE06-D3(BJ)": -1.49, "rev-vdW-DF2": -1.34, "RPBE": -0.87, "ωB97M-V": -1.44}, "agreement": "The slab's 4 methods with dispersion agree on the sign, and span 0.16 eV, or 11% of r²SCAN+rVV10's value. RPBE, without dispersion, has the same sign as r²SCAN+rVV10."}, {"quantity": "reaction energy to the lowest product found", "definition": "The same equation's energy, to the lowest product of a separate search over sites and conformers, which a learned potential proposed and DFT relaxed. No path to that product was calculated. This case's series take this value. Its route or site, before it relaxed: at an OH bonded to one Ga and one In, with that group's own hydrogen. In it O82 is bonded to Zn106, Ga84 and In63; Zn106 is bonded to O82, C108 and O69.", "eV": {"r²SCAN+rVV10": -1.71, "HSE06-D3(BJ)": -1.66, "rev-vdW-DF2": -1.53, "RPBE": -1.17, "ωB97M-V": -1.68}, "agreement": "The slab's 4 methods with dispersion agree on the sign, and span 0.18 eV, or 11% of r²SCAN+rVV10's value. RPBE, without dispersion, has the same sign as r²SCAN+rVV10."}, {"quantity": "reaction energy before anything leaves", "definition": "The energy of the path's end less that of the reactants apart.", "eV": {"r²SCAN+rVV10": -1.88, "HSE06-D3(BJ)": -1.86, "rev-vdW-DF2": -1.63, "RPBE": -0.62, "ωB97M-V": -1.81}, "agreement": "The slab's 4 methods with dispersion agree on the sign, and span 0.25 eV, or 13% of r²SCAN+rVV10's value. RPBE, without dispersion, has the same sign as r²SCAN+rVV10."}, {"quantity": "desorption energy of what leaves", "definition": "The energy of the products apart less that of the path's end. It includes the surface's relaxation afterwards, and no barrier to it was searched for.", "eV": {"r²SCAN+rVV10": 0.38, "HSE06-D3(BJ)": 0.37, "rev-vdW-DF2": 0.28, "RPBE": -0.25, "ωB97M-V": 0.38}, "agreement": "The slab's 4 methods with dispersion agree on the sign, and span 0.10 eV, or 26% of r²SCAN+rVV10's value. RPBE, without dispersion, has the opposite sign to r²SCAN+rVV10.", "zero_point_term_to_add_eV": {"r²SCAN+rVV10": -0.04}}], "rate_constants": {"about": "log₁₀ of rates in s⁻¹ over one saddle at one site, by harmonic transition-state theory. Each takes its method's energies, and r²SCAN+rVV10's quantum vibrations of the atoms that the zero-point terms cover, with those under 50 cm⁻¹ raised to that. The spread is that of the methods with dispersion. It isn't the whole error, since tunnelling, other paths, anharmonic motion and the other atoms' entropy are left out. None is given where a barrier is too low for the theory, or from a molecule that the method binds by under 3kT. They haven't been checked against measurements, and aren't rates of growth or etching.", "tables": [{"of": "From the path's start over the saddle. The molecule can desorb instead, so this doesn't rank gases by how readily they react.", "rates": [{"celsius": 100, "log10_per_second": {"r²SCAN+rVV10": 6.7, "HSE06-D3(BJ)": 6.1, "rev-vdW-DF2": 7.0, "RPBE": null, "ωB97M-V": 4.6}, "spread_in_decades": 2.4}, {"celsius": 200, "log10_per_second": {"r²SCAN+rVV10": 8.0, "HSE06-D3(BJ)": 7.5, "rev-vdW-DF2": 8.3, "RPBE": null, "ωB97M-V": 6.3}, "spread_in_decades": 2.0}, {"celsius": 300, "log10_per_second": {"r²SCAN+rVV10": 8.8, "HSE06-D3(BJ)": 8.4, "rev-vdW-DF2": 9.0, "RPBE": null, "ωB97M-V": 7.4}, "spread_in_decades": 1.6}, {"celsius": 400, "log10_per_second": {"r²SCAN+rVV10": 9.4, "HSE06-D3(BJ)": 9.1, "rev-vdW-DF2": 9.6, "RPBE": null, "ωB97M-V": 8.2}, "spread_in_decades": 1.4}]}, {"of": "Backwards from the path's end over the saddle. The molecule can desorb instead, so this doesn't rank gases by how readily they react.", "rates": [{"celsius": 100, "log10_per_second": {"r²SCAN+rVV10": -1.5, "HSE06-D3(BJ)": -2.3, "rev-vdW-DF2": -2.8, "RPBE": null, "ωB97M-V": -3.2}, "spread_in_decades": 1.7}, {"celsius": 200, "log10_per_second": {"r²SCAN+rVV10": 1.3, "HSE06-D3(BJ)": 0.6, "rev-vdW-DF2": 0.3, "RPBE": null, "ωB97M-V": 0.0}, "spread_in_decades": 1.3}, {"celsius": 300, "log10_per_second": {"r²SCAN+rVV10": 3.1, "HSE06-D3(BJ)": 2.6, "rev-vdW-DF2": 2.3, "RPBE": null, "ωB97M-V": 2.0}, "spread_in_decades": 1.1}, {"celsius": 400, "log10_per_second": {"r²SCAN+rVV10": 4.4, "HSE06-D3(BJ)": 3.9, "rev-vdW-DF2": 3.7, "RPBE": null, "ωB97M-V": 3.5}, "spread_in_decades": 0.9}]}]}, "states": {"about": "All of these are r²SCAN+rVV10's, unless a key names another method. An atom's number is its place in the cell, and a bonded neighbour is any atom within about 1.3 times the sum of the covalent radii, which at a saddle can be a mere contact. Energies count from the surface before the step, with any arriving gas far away. An imaginary wavenumber is from DFT's curvature along a direction that the optimiser's model gave, so its size is a lower limit. Stiff vibrations are the harmonic ones above 1300 cm⁻¹, of the atoms around the reacting bonds alone. A slab's gap and edges are those of the whole thin slab at its k-points, surface states and underside included, so they aren't the material's own. Where a molecule has no bound empty level, its LUMO is a state of its box. The dipole is the whole cell's, and is positive where its positive end is on top.", "in_order": [{"state": "the surface before the step", "is": "a minimum", "lengths_Å": {"O76–H105": 0.96}, "stiff_vibrations_per_cm": [3803], "bonded_neighbours_Å": {"O54": "Ga65 1.84, Ga51 1.91, In59 2.14", "O76": "H105 0.96, Ga65 1.88, In63 2.21", "H105": "O76 0.96"}, "bader_charges_e": {"O54": -1.32, "O76": -1.25, "H105": 0.6}, "gap_eV": {"r²SCAN+rVV10": 1.91, "HSE06-D3(BJ)": 3.06}, "band_edges_from_the_vacuum_eV": {"r²SCAN+rVV10": {"highest_filled": -5.87, "lowest_empty": -3.96}, "HSE06-D3(BJ)": {"highest_filled": -6.7, "lowest_empty": -3.64}}, "dipole_e_Å": -0.32}, {"state": "the arriving gas", "is": "a molecule of ZnC₄H₁₀", "lengths_Å": {"Zn106–C115": 1.93}, "bonded_neighbours_Å": {"Zn106": "C115 1.93, C108 1.93", "C115": "H119 1.10, H120 1.10, C114 1.53, Zn106 1.93"}, "bader_charges_e": {"Zn106": 0.78, "C115": -0.31}, "homo_lumo_gap_eV": {"r²SCAN+rVV10": 5.15, "HSE06-D3(BJ)": 5.59}}, {"state": "the path's start", "is": "a minimum", "energy_eV": -1.31, "lengths_Å": {"H105–C115": 2.14, "Zn106–O76": 3.36, "O76–H105": 0.97, "Zn106–C115": 1.98, "Zn106–O54": 5.38}, "bonded_neighbours_Å": {"O54": "Ga65 1.84, Ga51 1.91, In59 2.14", "O76": "H105 0.97, Ga65 1.86, In63 2.19", "H105": "O76 0.97", "Zn106": "C108 1.96, C115 1.98, O66 2.12", "C115": "H120 1.10, H119 1.10, C114 1.53, Zn106 1.98"}, "bader_charges_e": {"O54": -1.32, "O76": -1.28, "H105": 0.61, "Zn106": 0.89, "C115": -0.34, "sum over the atoms from the gas": -0.02}, "gap_eV": {"r²SCAN+rVV10": 1.46, "HSE06-D3(BJ)": 2.29}, "dipole_e_Å": -0.32, "other_bonds_since_the_reactants": "O66–Zn106 formed"}, {"state": "the saddle", "is": "a saddle", "energy_eV": -0.76, "lengths_Å": {"H105–C115": 1.36, "Zn106–O76": 2.96, "O76–H105": 1.3, "Zn106–C115": 2.13, "Zn106–O54": 5.04}, "angles_deg": {"O76–H105–C115": 160, "Zn106–C115–H105": 67, "H105–O76–Zn106": 34, "C115–Zn106–O76": 59}, "imaginary_wavenumber_per_cm": 1098, "bonded_neighbours_Å": {"O54": "Ga65 1.85, Ga51 1.91, In59 2.12", "O76": "Ga65 1.82, In63 2.10", "H105": "C115 1.36", "Zn106": "C108 1.95, C115 2.13, O66 2.02", "C115": "H120 1.09, H119 1.11, H105 1.36, C114 1.52, Zn106 2.13"}, "bader_charges_e": {"O54": -1.32, "O76": -1.27, "H105": 0.42, "Zn106": 1.0, "C115": -0.37}, "gap_eV": {"r²SCAN+rVV10": 1.92, "HSE06-D3(BJ)": 3.06}, "dipole_e_Å": -0.03, "other_bonds_since_the_reactants": "O66–Zn106 formed"}, {"state": "the path's end", "is": "a minimum", "energy_eV": -1.88, "lengths_Å": {"H105–C115": 1.09, "Zn106–O76": 1.83, "O76–H105": 2.9, "Zn106–C115": 3.17, "Zn106–O54": 3.96}, "bonded_neighbours_Å": {"O54": "Ga65 1.84, Ga51 1.91, In59 2.13", "O76": "Zn106 1.83, Ga65 1.85, In63 2.14", "H105": "C115 1.09", "Zn106": "O76 1.83, C108 1.91", "C115": "H120 1.09, H105 1.09, H119 1.09, C114 1.52"}, "bader_charges_e": {"O54": -1.32, "O76": -1.29, "H105": -0.03, "Zn106": 1.01, "C115": 0.04}, "gap_eV": {"r²SCAN+rVV10": 1.91, "HSE06-D3(BJ)": 3.05}, "dipole_e_Å": -0.16}, {"state": "the surface after the step", "is": "a minimum", "lengths_Å": {"Zn106–O76": 1.85, "Zn106–O54": 3.89}, "stiff_vibrations_per_cm": [1442, 3022, 3072], "bonded_neighbours_Å": {"O54": "Ga65 1.84, Ga51 1.91, In59 2.13", "O76": "Ga65 1.85, Zn106 1.85, In63 2.14", "Zn106": "O76 1.85, C108 1.92"}, "bader_charges_e": {"O54": -1.32, "O76": -1.29, "Zn106": 1.01}, "gap_eV": {"r²SCAN+rVV10": 1.91, "HSE06-D3(BJ)": 3.05}, "band_edges_from_the_vacuum_eV": {"r²SCAN+rVV10": {"highest_filled": -5.68, "lowest_empty": -3.77}, "HSE06-D3(BJ)": {"highest_filled": -6.5, "lowest_empty": -3.45}}, "dipole_e_Å": -0.2}, {"state": "the leaving gas", "is": "a molecule of C₂H₆", "lengths_Å": {"H105–C115": 1.09}, "bonded_neighbours_Å": {"H105": "C115 1.09", "C115": "H105 1.09, H119 1.09, H120 1.09, C114 1.52"}, "bader_charges_e": {"H105": -0.02, "C115": 0.06}, "homo_lumo_gap_eV": {"r²SCAN+rVV10": 8.37, "HSE06-D3(BJ)": 8.77}}]}, "structures": {"about": "Positions in Å of the reacting groups and the atoms that hold them, with the vacuum along +z. The slab is periodic in its plane, so two bonded atoms may be printed a cell apart. The minima and saddles are r²SCAN+rVV10's.", "the path's start": "Ga51 2.90 1.19 12.86; O54 4.46 1.64 13.86; In59 6.55 1.27 13.59; In63 1.53 2.56 16.11; Ga65 4.72 3.23 14.76; O66 7.11 6.24 17.58; O76 3.65 3.09 16.28; H105 3.88 3.67 17.02; Zn106 6.07 4.47 18.14; C107 7.02 1.68 18.23; C108 7.50 3.14 18.31; H109 7.83 0.97 18.44; H110 6.23 1.48 18.95; H111 6.63 1.45 17.24; H112 8.32 3.30 17.60; H113 7.96 3.32 19.29; C114 3.75 6.27 17.47; C115 4.27 5.21 18.45; H116 2.78 6.68 17.78; H117 4.46 7.10 17.38; H118 3.61 5.87 16.46; H119 4.42 5.68 19.43; H120 3.49 4.47 18.65", "the saddle": "Ga51 2.89 1.20 12.86; O54 4.44 1.66 13.87; In59 6.51 1.26 13.60; In63 1.80 2.61 16.12; Ga65 4.69 3.25 14.77; O66 6.98 6.07 17.37; O76 3.78 3.26 16.35; H105 4.19 4.07 17.28; Zn106 6.13 4.30 17.82; C107 6.52 1.43 18.15; C108 7.25 2.77 18.28; H109 7.16 0.59 18.47; H110 5.62 1.40 18.76; H111 6.23 1.25 17.12; H112 8.17 2.76 17.68; H113 7.59 2.92 19.31; C114 3.62 6.25 17.50; C115 4.17 5.03 18.24; H116 2.95 6.84 18.13; H117 4.42 6.90 17.15; H118 3.06 5.93 16.63; H119 4.82 5.36 19.08; H120 3.38 4.48 18.75", "the path's end": "Ga51 2.88 1.19 12.85; O54 4.45 1.66 13.82; In59 6.53 1.24 13.61; In63 1.81 2.63 16.11; Ga65 4.70 3.28 14.66; O66 7.00 5.88 17.41; O76 3.86 3.22 16.30; H105 3.28 4.46 18.85; Zn106 5.28 3.02 17.45; C107 7.04 1.13 18.75; C108 6.69 2.61 18.67; H109 7.92 0.95 19.38; H110 6.22 0.55 19.18; H111 7.25 0.72 17.76; H112 7.55 3.19 18.31; H113 6.44 3.01 19.65; C114 3.54 6.40 17.91; C115 3.85 5.38 19.00; H116 4.14 7.31 18.05; H117 3.76 6.00 16.92; H118 2.48 6.68 17.92; H119 4.92 5.13 19.01; H120 3.61 5.76 19.99"}, "run_times": ["search for the step's paths with the learned potential PET-MAD and D3(BJ) (120 atoms): 2,093 s on 16 vCPUs (Intel Xeon).", "first guesses at the step's saddles with the learned potential PET-MAD and D3(BJ) (120 atoms): 444 s on 16 vCPUs (AMD EPYC).", "searches for saddles and their ends with a learned potential, and not DFT, 3 runs (120 atoms): 19 to 56 s each on one shared H100.", "turning groups about their bonds, with no energies: 2 s on 4 vCPUs (AMD EPYC).", "relaxations with a learned potential, and not DFT, 2 runs (112 to 120 atoms): 36 to 41 s each on one shared H100.", "checks of the proposed structures with the learned potential PET-MAD and D3(BJ), 2 runs (120 atoms): 49 to 176 s each on 8 vCPUs (AMD EPYC, Intel Xeon).", "r²SCAN+rVV10 relaxation in our DFT code, with the learned potential PET-MAD choosing the steps, 10 runs (105 to 120 atoms): 39 to 125 s each on 16 vCPUs (AMD EPYC, Intel Xeon).", "r²SCAN+rVV10 single point in our DFT code, with a search for lower electronic states, 13 runs (105 to 120 atoms): 60 to 172 s each on 16 vCPUs (AMD EPYC, Intel Xeon).", "r²SCAN+rVV10 relaxation of a molecule in our DFT code, with the learned potential PET-MAD choosing the steps, 3 runs (8 to 15 atoms): 28 to 39 s each on 8 vCPUs (AMD EPYC, Intel Xeon).", "r²SCAN+rVV10 single point of a molecule in our DFT code, with a search for lower electronic states, 3 runs (8 to 15 atoms): 21 to 37 s each on 8 vCPUs (AMD EPYC, AMD EPYC 9755).", "r²SCAN+rVV10 search for saddles and their ends in our DFT code, with the learned potential PET-MAD choosing the steps (120 atoms): 1,145 s on 16 vCPUs (AMD EPYC).", "search for the lowest product with the learned potential PET-MAD and D3(BJ) (120 atoms): 567 s on 16 vCPUs (AMD EPYC).", "rev-vdW-DF2 single point in our DFT code, with a search for lower electronic states, 2 runs (105 to 112 atoms): 56 to 103 s each on 16 vCPUs (AMD EPYC, AMD EPYC 9755).", "RPBE single point in our DFT code, with a search for lower electronic states, 2 runs (105 to 112 atoms): 48 to 61 s each on 16 vCPUs (AMD EPYC, AMD EPYC 9755).", "HSE06-D3(BJ) single point in our DFT code, with a search for lower electronic states (112 atoms): 503 s on 16 vCPUs (AMD EPYC 9755).", "ωB97M-V single point in our DFT code, with a search for lower electronic states, 2 runs (105 to 112 atoms): 1,137 to 1,601 s each on 16 vCPUs (AMD EPYC 9755, Intel Xeon 6975P-C).", "rev-vdW-DF2 single point of a molecule in our DFT code, with a search for lower electronic states, 2 runs (8 to 15 atoms): 12 to 21 s each on 8 vCPUs (AMD EPYC).", "RPBE single point of a molecule in our DFT code, with a search for lower electronic states, 2 runs (8 to 15 atoms): 7 to 12 s each on 8 vCPUs (AMD EPYC).", "HSE06-D3(BJ) single point of a molecule in our DFT code, with a search for lower electronic states, 2 runs (8 to 15 atoms): 20 to 31 s each on 8 vCPUs (AMD EPYC).", "ωB97M-V single point of a molecule in our DFT code, with a search for lower electronic states, 2 runs (8 to 15 atoms): 33 to 85 s each on 8 vCPUs (AMD EPYC).", "HSE06-D3(BJ) single point in our DFT code, with a search for lower electronic states (105 atoms): 14 s on one H200.", "rev-vdW-DF2 single points on 4 structures in our DFT code, with a search for lower electronic states (120 atoms): 269 s on 16 vCPUs (Intel Xeon).", "RPBE single points on 4 structures in our DFT code, with a search for lower electronic states (120 atoms): 129 s on 16 vCPUs (AMD EPYC).", "HSE06-D3(BJ) single points on 4 structures in our DFT code, with a search for lower electronic states (120 atoms): 1,578 s on 16 vCPUs (AMD EPYC 9755).", "ωB97M-V single points on 4 structures in our DFT code, with a search for lower electronic states (120 atoms): 2,328 s on 16 vCPUs (AMD EPYC).", "r²SCAN+rVV10 force constants by finite differences in our DFT code, 5 runs (105 to 120 atoms): 707 to 3,858 s each on 16 vCPUs (AMD EPYC, Intel Xeon).", "r²SCAN+rVV10 force constants by finite differences in our DFT code, 2 runs (8 to 15 atoms): 101 to 362 s each on 8 vCPUs (AMD EPYC)."]}